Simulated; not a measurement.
{"series": "B atoms through openings in monolayer h-BN", "what_changes": "the opening", "about": "These values are gathered from the members' own records, and the series may have further members that aren't given here. A pair of members is compared in the methods that have both. The methods disagree on it if two put it in opposite orders, each by more than any stated margin, and it's otherwise too close to tell if one is within that margin. Signs are counted likewise. A percentage is null where the mean size is within the margin. Agreement between methods doesn't show that they're right.", "quantities": [{"quantity": "the barrier for one neutral atom to pass through, from where it lands on the upper face (0 where it falls into the opening; a low one can hide a deep trap, as it leaves out the energy to get away), in eV", "methods_and_checks": ["Plane-wave PAW DFT in VASP 6.6.1, on a neutral, free-standing sheet. r²SCAN+rVV10 (in TaS₂ and NbS₂, rev-vdW-DF2) relaxed the minima and paths, which the learned potential PET-MAD-S 1.6 proposed, and the other functionals are single points at its structures. Energies are static, with no zero-point terms. This kind missed its only measured barrier: r²SCAN+rVV10 gives 4.2 eV for H through flat graphene, four times the 1.0 eV that one lab infers for it (Sun et al., arXiv:1912.09220), perhaps of another process. H's binding to graphene is within 3% of a value inferred from its lifetime on graphite, and Si's bond in graphene's vacancy within 4% of its imaged length. Six of seven observed sites or moments are right. The exception is H on h-BN, which is seen on B in a thin film, and here rests unbonded. Nothing is checked for the chalcogenides, or for a barrier at a defect. The search can miss a lower path or minimum. Two random cases that were searched again, harder and from another seed, gave the same within 1 meV, which is too few to say how often. The cell's size is still untested for atoms. The other functionals are at the main one's lattice constant, so part of their spread is strain. In graphene and h-BN, RPBE gains about 0.8 eV for each Å by which the sheet's bonds lengthen in all, which can be most of a low barrier, and rev-vdW-DF2 a third of that. "], "members": [{"member": "a 21.8° tilt boundary of pentagons and heptagons, with B–B bonds", "note": "In r²SCAN+rVV10 no hump of the path rises 0.02 eV over its highest minimum, so that minimum is given as its top. In r²SCAN+rVV10 the top lies 2.1 eV under the free atom, so the barrier and any rate are only those of moving between two bound sites, and not of getting free. In r²SCAN+rVV10 the opening holds the atom 2.2 eV more tightly than the perfect sheet's face does, so getting away costs more than passing. The guest is one of the sheet's own elements, so it can fill an empty site, or change places with one of the sheet's atoms. Only its own passage was searched, and such an exchange may be far easier, so no rate is given.", "r²SCAN+rVV10": 0.73, "HSE06+D3(BJ)": 0.69, "rev-vdW-DF2": 0.75, "RPBE+D3(0)": 0.79}, {"member": "a 21.8° tilt boundary of pentagons and heptagons, with N–N bonds", "note": "A trap lies on the path, out of which the atom has to climb about 4.3 eV in r²SCAN+rVV10, more than the barrier from above. The highest hop stays outside the sheet, on one face, so the crossing itself is easier than the barrier. In r²SCAN+rVV10 the opening holds the atom 4.8 eV more tightly than the perfect sheet's face does, so getting away costs more than passing. The guest is one of the sheet's own elements, so it can fill an empty site, or change places with one of the sheet's atoms. Only its own passage was searched, and such an exchange may be far easier, so no rate is given.", "r²SCAN+rVV10": 1.02, "HSE06+D3(BJ)": 1.0, "rev-vdW-DF2": 0.87, "RPBE+D3(0)": 0.86}, {"member": "a Stone–Wales defect", "note": "In the atom's deepest minimum the rotated bond has turned back, so the defect is gone, which gains the sheet alone 7.1 eV in r²SCAN+rVV10. The lowest path that was found goes by way of that healed sheet, so its top is no barrier for passing through the defect, and neither that nor a binding energy is given."}, {"member": "no defect", "note": "In r²SCAN+rVV10 the top lies 1.3 eV over the free atom, so a landed atom leaves the sheet more easily than it passes, unless leaving has as high a barrier, which wasn't calculated. The guest is one of the sheet's own elements, so it can fill an empty site, or change places with one of the sheet's atoms. Only its own passage was searched, and such an exchange may be far easier, so no rate is given.", "r²SCAN+rVV10": 1.89, "HSE06+D3(BJ)": 2.05, "rev-vdW-DF2": 1.73, "RPBE+D3(0)": 1.59}, {"member": "a single B vacancy", "note": "From above the atom relaxes as far as it does from below, so no barrier was found on the way in. What holds it back is the depth of its minimum. In r²SCAN+rVV10 the opening holds the atom 15.7 eV more tightly than the perfect sheet's face does, so getting away costs more than passing. The guest is one of the sheet's own elements, so it can fill an empty site, or change places with one of the sheet's atoms. Only its own passage was searched, and such an exchange may be far easier, so no rate is given.", "r²SCAN+rVV10": 0.0}, {"member": "a single B vacancy whose 3 rim atoms are replaced by O", "note": "There is no barrier to give, as no path gave a reliable top. The guest is one of the sheet's own elements, so it can fill an empty site, or change places with one of the sheet's atoms. Only its own passage was searched, and such an exchange may be far easier, so no rate is given."}, {"member": "a single N vacancy", "note": "In r²SCAN+rVV10 the top lies 6.8 eV under the free atom, so the barrier and any rate are only those of moving between two bound sites, and not of getting free. In r²SCAN+rVV10 the opening holds the atom 6.3 eV more tightly than the perfect sheet's face does, so getting away costs more than passing. The guest is one of the sheet's own elements, so it can fill an empty site, or change places with one of the sheet's atoms. Only its own passage was searched, and such an exchange may be far easier, so no rate is given. At the top the sheet's bonds are 0.40 Å shorter in all than at the landing. By a fit across our cases, that alone raises RPBE+D3(0)'s value by about 0.3 eV, as the sheet isn't at its own lattice constant, so the spread here isn't that of the fully relaxed methods.", "r²SCAN+rVV10": 0.21, "HSE06+D3(BJ)": 0.12, "rev-vdW-DF2": 0.3, "RPBE+D3(0)": 0.43}, {"member": "a divacancy", "note": "In r²SCAN+rVV10 the top lies 10.4 eV under the free atom, so the barrier and any rate are only those of moving between two bound sites, and not of getting free. In r²SCAN+rVV10 the opening holds the atom 9.7 eV more tightly than the perfect sheet's face does, so getting away costs more than passing. The guest is one of the sheet's own elements, so it can fill an empty site, or change places with one of the sheet's atoms. Only its own passage was searched, and such an exchange may be far easier, so no rate is given.", "r²SCAN+rVV10": 0.01, "HSE06+D3(BJ)": 0.01, "rev-vdW-DF2": 0.0, "RPBE+D3(0)": 0.0}, {"member": "a four-atom hole (one B and its three neighbours)", "note": "In r²SCAN+rVV10 the top lies 3.7 eV under the free atom, so the barrier and any rate are only those of moving between two bound sites, and not of getting free. In r²SCAN+rVV10 the opening holds the atom 3.4 eV more tightly than the perfect sheet's face does, so getting away costs more than passing. The guest is one of the sheet's own elements, so it can fill an empty site, or change places with one of the sheet's atoms. Only its own passage was searched, and such an exchange may be far easier, so no rate is given. At the top the sheet's bonds are 0.40 Å shorter in all than at the landing. By a fit across our cases, that alone raises RPBE+D3(0)'s value by about 0.3 eV, as the sheet isn't at its own lattice constant, so the spread here isn't that of the fully relaxed methods.", "r²SCAN+rVV10": 0.34, "HSE06+D3(BJ)": 0.25, "rev-vdW-DF2": 0.39, "RPBE+D3(0)": 0.54}, {"member": "a four-atom hole (one N and its three neighbours)", "note": "From above the atom relaxes as far as it does from below, so no barrier was found on the way in. What holds it back is the depth of its minimum. In r²SCAN+rVV10 the opening holds the atom 10.7 eV more tightly than the perfect sheet's face does, so getting away costs more than passing. The guest is one of the sheet's own elements, so it can fill an empty site, or change places with one of the sheet's atoms. Only its own passage was searched, and such an exchange may be far easier, so no rate is given.", "r²SCAN+rVV10": 0.0}, {"member": "a four-atom hole (one N and its three neighbours) whose 6 rim atoms are replaced by O", "note": "The top lies outside the sheet, so the barrier is that of getting off the landing, and not the opening's own. The atom passes that with no covalent bond, and its highest image there lies at about -0.12 eV from the free atom, in r²SCAN+rVV10 on the quicker settings. The guest is one of the sheet's own elements, so it can fill an empty site, or change places with one of the sheet's atoms. Only its own passage was searched, and such an exchange may be far easier, so no rate is given.", "r²SCAN+rVV10": 2.37, "HSE06+D3(BJ)": 2.33, "rev-vdW-DF2": 2.38, "RPBE+D3(0)": 2.43}, {"member": "a four-atom hole (one N and its three neighbours) whose 6 rim atoms each carry one H", "note": "From above the atom relaxes as far as it does from below, so no barrier was found on the way in. What holds it back is the depth of its minimum. Another drop stopped further out, at a height of 1.8 Å and 1.7 eV higher in r²SCAN+rVV10, and the hop in from there wasn't climbed. In r²SCAN+rVV10 the opening holds the atom 1.8 eV more tightly than the perfect sheet's face does, so getting away costs more than passing. The guest is one of the sheet's own elements, so it can fill an empty site, or change places with one of the sheet's atoms. Only its own passage was searched, and such an exchange may be far easier, so no rate is given.", "r²SCAN+rVV10": 0.0}, {"member": "a six-atom hole (one ring)", "note": "From above the atom relaxes as far as it does from below, so no barrier was found on the way in. What holds it back is the depth of its minimum. In r²SCAN+rVV10 the opening holds the atom 6.1 eV more tightly than the perfect sheet's face does, so getting away costs more than passing. The guest is one of the sheet's own elements, so it can fill an empty site, or change places with one of the sheet's atoms. Only its own passage was searched, and such an exchange may be far easier, so no rate is given.", "r²SCAN+rVV10": 0.0}, {"member": "a six-atom hole (one ring) whose 6 rim atoms each carry one H", "note": "There is no barrier to give, as no path gave a reliable top. The guest is one of the sheet's own elements, so it can fill an empty site, or change places with one of the sheet's atoms. Only its own passage was searched, and such an exchange may be far easier, so no rate is given."}], "agreement": {"margin": 0.1, "all methods": {"on_each_member's_sign": {"agree": 6, "disagree": 0, "too_close_to_tell": 1}, "on_each_pair's_order": {"agree": 19, "disagree": 0, "too_close_to_tell": 2}}, "HSE06+D3(BJ) against r²SCAN+rVV10": {"on_each_member's_sign": {"agree": 6, "disagree": 0, "too_close_to_tell": 1}, "on_each_pair's_order": {"agree": 21, "disagree": 0}, "mean_difference": -0.0171, "mean_absolute_difference_as_percent_of_the_mean_size": 6.7, "mean_absolute_difference_in_changes_between_members_as_percent_of_their_mean_size": 8.5}, "rev-vdW-DF2 against r²SCAN+rVV10": {"on_each_member's_sign": {"agree": 6, "disagree": 0, "too_close_to_tell": 1}, "on_each_pair's_order": {"agree": 20, "disagree": 0, "too_close_to_tell": 1}, "mean_difference": -0.0214, "mean_absolute_difference_as_percent_of_the_mean_size": 7.5, "mean_absolute_difference_in_changes_between_members_as_percent_of_their_mean_size": 10.6}, "RPBE+D3(0) against r²SCAN+rVV10": {"on_each_member's_sign": {"agree": 6, "disagree": 0, "too_close_to_tell": 1}, "on_each_pair's_order": {"agree": 20, "disagree": 0, "too_close_to_tell": 1}, "mean_difference": 0.01, "mean_absolute_difference_as_percent_of_the_mean_size": 15.4, "mean_absolute_difference_in_changes_between_members_as_percent_of_their_mean_size": 21.1}}}, {"quantity": "the atom's binding energy in the deepest minimum that was found at the opening with the sheet's atoms in their places, from the free atom (positive where it binds), in eV", "methods_and_checks": ["Plane-wave PAW DFT in VASP 6.6.1, on a neutral, free-standing sheet. r²SCAN+rVV10 (in TaS₂ and NbS₂, rev-vdW-DF2) relaxed the minima and paths, which the learned potential PET-MAD-S 1.6 proposed, and the other functionals are single points at its structures. Energies are static, with no zero-point terms. This kind missed its only measured barrier: r²SCAN+rVV10 gives 4.2 eV for H through flat graphene, four times the 1.0 eV that one lab infers for it (Sun et al., arXiv:1912.09220), perhaps of another process. H's binding to graphene is within 3% of a value inferred from its lifetime on graphite, and Si's bond in graphene's vacancy within 4% of its imaged length. Six of seven observed sites or moments are right. The exception is H on h-BN, which is seen on B in a thin film, and here rests unbonded. Nothing is checked for the chalcogenides, or for a barrier at a defect. The search can miss a lower path or minimum. Two random cases that were searched again, harder and from another seed, gave the same within 1 meV, which is too few to say how often. The cell's size is still untested for atoms. The other functionals are at the main one's lattice constant, so part of their spread is strain. In graphene and h-BN, RPBE gains about 0.8 eV for each Å by which the sheet's bonds lengthen in all, which can be most of a low barrier, and rev-vdW-DF2 a third of that. "], "members": [{"member": "a 21.8° tilt boundary of pentagons and heptagons, with B–B bonds", "r²SCAN+rVV10": 2.88, "HSE06+D3(BJ)": 2.8, "rev-vdW-DF2": 2.8, "RPBE+D3(0)": 2.74}, {"member": "a 21.8° tilt boundary of pentagons and heptagons, with N–N bonds", "r²SCAN+rVV10": 5.47, "HSE06+D3(BJ)": 5.28, "rev-vdW-DF2": 5.28, "RPBE+D3(0)": 5.25}, {"member": "no defect", "r²SCAN+rVV10": 0.63, "HSE06+D3(BJ)": 0.59, "rev-vdW-DF2": 0.66, "RPBE+D3(0)": 0.57}, {"member": "a single B vacancy", "r²SCAN+rVV10": 16.31, "HSE06+D3(BJ)": 16.81, "rev-vdW-DF2": 16.22, "RPBE+D3(0)": 15.66}, {"member": "a single B vacancy whose 3 rim atoms are replaced by O", "r²SCAN+rVV10": 2.34, "HSE06+D3(BJ)": 2.25, "rev-vdW-DF2": 2.35, "RPBE+D3(0)": 2.35}, {"member": "a single N vacancy", "r²SCAN+rVV10": 6.96, "HSE06+D3(BJ)": 7.24, "rev-vdW-DF2": 6.78, "RPBE+D3(0)": 6.42}, {"member": "a divacancy", "r²SCAN+rVV10": 10.38, "HSE06+D3(BJ)": 10.53, "rev-vdW-DF2": 9.81, "RPBE+D3(0)": 9.5}, {"member": "a four-atom hole (one B and its three neighbours)", "r²SCAN+rVV10": 4.04, "HSE06+D3(BJ)": 4.07, "rev-vdW-DF2": 3.72, "RPBE+D3(0)": 3.48}, {"member": "a four-atom hole (one N and its three neighbours)", "r²SCAN+rVV10": 11.35, "HSE06+D3(BJ)": 11.39, "rev-vdW-DF2": 10.11, "RPBE+D3(0)": 9.57}, {"member": "a four-atom hole (one N and its three neighbours) whose 6 rim atoms are replaced by O", "r²SCAN+rVV10": 2.51, "HSE06+D3(BJ)": 2.43, "rev-vdW-DF2": 2.47, "RPBE+D3(0)": 2.45}, {"member": "a four-atom hole (one N and its three neighbours) whose 6 rim atoms each carry one H", "note": "In r²SCAN+rVV10 a minimum with an atom of the sheet out of its place lies 2.14 eV deeper.", "r²SCAN+rVV10": 2.48, "HSE06+D3(BJ)": 2.42, "rev-vdW-DF2": 2.44, "RPBE+D3(0)": 2.41}, {"member": "a six-atom hole (one ring)", "r²SCAN+rVV10": 6.69, "HSE06+D3(BJ)": 6.67, "rev-vdW-DF2": 6.7, "RPBE+D3(0)": 6.49}, {"member": "a six-atom hole (one ring) whose 6 rim atoms each carry one H", "note": "In r²SCAN+rVV10 a minimum with an atom of the sheet out of its place lies 3.17 eV deeper.", "r²SCAN+rVV10": 1.17, "HSE06+D3(BJ)": 1.1, "rev-vdW-DF2": 1.17, "RPBE+D3(0)": 1.13}], "agreement": {"margin": 0.1, "all methods": {"on_each_member's_sign": {"agree": 13, "disagree": 0}, "on_each_pair's_order": {"agree": 73, "disagree": 0, "too_close_to_tell": 5}}, "HSE06+D3(BJ) against r²SCAN+rVV10": {"on_each_member's_sign": {"agree": 13, "disagree": 0}, "on_each_pair's_order": {"agree": 77, "disagree": 0, "too_close_to_tell": 1}, "mean_difference": 0.0285, "mean_absolute_difference_as_percent_of_the_mean_size": 2.2, "mean_absolute_difference_in_changes_between_members_as_percent_of_their_mean_size": 3.7}, "rev-vdW-DF2 against r²SCAN+rVV10": {"on_each_member's_sign": {"agree": 13, "disagree": 0}, "on_each_pair's_order": {"agree": 75, "disagree": 0, "too_close_to_tell": 3}, "mean_difference": -0.208, "mean_absolute_difference_as_percent_of_the_mean_size": 3.8, "mean_absolute_difference_in_changes_between_members_as_percent_of_their_mean_size": 6.3}, "RPBE+D3(0) against r²SCAN+rVV10": {"on_each_member's_sign": {"agree": 13, "disagree": 0}, "on_each_pair's_order": {"agree": 73, "disagree": 0, "too_close_to_tell": 5}, "mean_difference": -0.399, "mean_absolute_difference_as_percent_of_the_mean_size": 7.1, "mean_absolute_difference_in_changes_between_members_as_percent_of_their_mean_size": 9.8}}}]}